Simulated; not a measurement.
{"title": "Selective deposition: MoCl₅ [molybdenum pentachloride] on a layer of the inhibitor Hthd [2,2,6,6-tetramethyl-3,5-heptanedione (enol)] on bare W(110)", "layer": {"each_molecule_binds_by": "Hthd → C₁₁H₁₉O₂* + ½ H₂", "molecules_in_the_full_cell": 2, "molecules_per_nm2": 1.3, "note": "The layer is taken as given here, whether or not it would form and last at a process's temperature."}, "notation": "A star marks what is bound to the surface, and an inhibitor's group is written as its formula in square brackets.", "series": [{"series": "Selective deposition: MoCl₅ [molybdenum pentachloride] on a layer of Hthd [2,2,6,6-tetramethyl-3,5-heptanedione (enol)] on each surface", "what_changes": "the surface"}, {"series": "Selective deposition: each precursor on a layer of Hthd [2,2,6,6-tetramethyl-3,5-heptanedione (enol)] on bare W(110)", "what_changes": "the precursor"}, {"series": "Selective deposition: MoCl₅ [molybdenum pentachloride] on a layer of each inhibitor on bare W(110)", "what_changes": "the inhibitor"}], "method": {"slab": "The slab was cut from the bulk crystal, with 4 atomic layers. The lowest 2 are held at the bulk's places. Its pattern was then repeated in a wider cell. Learned potentials proposed the layer's packing. For this record DFT relaxed all but the 42 held atoms of the slab's 148 (W₈₄C₂₂H₃₈O₄), in a periodic cell of 12.94 by 12.94 Å at 118° (1.48 nm²) that is 25 Å high. Those atoms and that height are the full layer's.", "dft": "Plane-wave PAW DFT, with a cutoff of 540 eV (around which the plane waves fade out), a 2×2 mesh of k-points shifted from Γ by 0.5 and 0.5 of a step, Gaussian smearing of 0.2 eV and a dipole correction. Each gas is one molecule in a box, at the same cutoff. Structures were converged on r²SCAN+rVV10's own forces, to 0.05 eV/Å, or at worst 0.1, unless a doubt says otherwise, by our optimiser, in which a learned potential only chooses the next point. Each energy is then a single point with a search for lower electronic states, magnetic ones included. The values in optB88-vdW and rev-vdW-DF2 are such single points on r²SCAN+rVV10's structures, and not those methods' own minima or saddles.", "search": "The structures were proposed by the potential PET-MAD (PET-MAD-S 1.6, learned from r²SCAN without spin), with D3(BJ) added. For binding, the whole precursor was dropped on the layer from up to 32 starts, and the lowest were briefly annealed with the layer. A reaction's own start counts as bound too, unless the potential's way in to it has a hump that would hinder it. A lower start behind such a hump is noted, or listed as a reaction if it binds by over 1.8 eV. Each search's energies count from the lowest, in DFT, of a few forms of the layer alone, among them any lower one that it had itself made. These reactions were searched, unless a note says otherwise: the sort that is fastest on the clean face and up to two others, at the roomiest places that the layer leaves, and the likeliest of a few sorts of attack on the inhibitor. For each, the precursor was lowered into the layer from up to 32 starts, held with its bonds half made, and annealed. The lowest structures were climbed to saddles, or scanned along those bonds. Where the top was low, the precursor was also drawn back out by stages, to look for a higher point on its way in. DFT then converged the best path's top and its products, but didn't follow the path between them. A saddle has a negative curvature in DFT along the reacting bonds, and may have soft unstable motions besides. Where none was reached, the top is a structure that springs held, without the springs' energy, which can lie above or below the true saddle. Where the way in has a top too, the values are for the one whose free energy at 500 K is estimated to be higher, and each rate takes whichever is higher by its own method and temperature. A second learned potential also annealed some of the best structures, and its structure is used where DFT found that clearly lower. A lower pose or path, or another reaction altogether, may exist.", "warnings": "The optimiser's points go through the program's interface for dynamics, which can warn of a trajectory's energy whenever the search jumps to an unrelated structure. A real change of electronic state at a given structure shows against its single point, and is then listed as a doubt.", "states": "All of these are r²SCAN+rVV10's, unless a key names another method. An atom's number is its place in the cell, and a bonded neighbour is any atom within about 1.3 times the sum of the covalent radii, which at a saddle can be a mere contact. Energies count from the surface before the step, with any arriving gas far away. Atoms' moments are Hirshfeld's. The dipole is the whole cell's, and is positive where its positive end is on top. The room above a site is the mean distance to the inhibitors' nearest heavy atom from points 1.5, 3 and 4.5 Å above it, each counted up to 6 Å. Positions are those of the precursor and the atoms that hold it, with the vacuum along +z.", "rates": "Rates are by transition-state theory, from each named method's energies on r²SCAN+rVV10's structures, with a value for each temperature. The spread is the range of the methods' logarithms. rev-vdW-DF2 and optB88-vdW are close kin, so their agreement shows little. Gases are ideal, with their translation, rigid rotation, symmetry number and spin. Vibrations from the clean face are r²SCAN+rVV10's harmonic ones for the same sort of state without the inhibitor, so they leave out any entropy that crowding takes. Estimated vibrations come from a rule of ours, which turns a gas's rigid motions into soft vibrations and is fitted to calculated ones, so their prefactors are only typical ones. On 919 calculated states, most of them outside that fit, it misses the free energy's thermal part by 12% on average (about 13-fold in a rate at 280 °C), and by far more with bulky ligands, so it's shifted to match a like calculated state where there is one. Every site is taken to cover 0.2 nm², to match the calculated one, to ignore its neighbours and to trap each molecule that strikes it while it's empty. Desorption follows from that by detailed balance. “At once” marks a constant over kT/h, about 10¹³ s⁻¹, where this theory fails and no spread is given. A reaction's rate is how fast an unreacted site is converted for good, if that were its only reaction. A product can fall back until its by-product leaves, or until a further step uses it up, which is assumed to take a second. Only the time that a site spends unreacted is counted, so a rate can exceed that step's. A reaction with no barrier, whose product lies below the bound molecule, is taken straight from the gas, with no wait as that molecule, so its rate is an upper limit. The rate includes the wait for a molecule, so it can't exceed the collisions, and methods that all reach that limit may still differ on the barrier. Tunnelling, other conformers and a weakly bound molecule's free gliding are left out, so the spread isn't the whole error. These are single steps on an ideal face, and not rates of growth."}, "known_errors": ["This method's transition states missed our check against measurements: r²SCAN+rVV10 put 18 of 19, mostly of small molecules on silicon and metals, lower against the gas than experiments do, and was off by 0.38 eV on average (76% of their mean size, or 3.7 decades in a rate at 250 °C), and rev-vdW-DF2 by 0.30 eV (59%). A second check judged r²SCAN+rVV10's mean errors by pass marks that we fixed beforehand. Its measurements are mostly of small molecules, and its desorptions mostly of weakly bound ones, near 200 K. The 55 free-energy barriers to desorption from metals were 22% off, mostly too high, which passes, but is no better than guessing one value for all (rev-vdW-DF2 was 30% off, mostly too low, and misses). Without Au and Ag r²SCAN+rVV10's error is 32%, which would miss. The 31 on bare oxides and graphite were 18% off, which passes (rev-vdW-DF2 was 29% off, and misses). The 20 prefactors of desorption were 1.5 decades off, mostly too high, which only just passes, but is no better than guessing one value for all. The 16 free-energy barriers to a first reaction on metals were 26% off, mostly too low, which misses (rev-vdW-DF2 was 26% off, mostly too low, and misses). The 14 free-energy barriers to a layer's decomposition on metals were 51% off, mostly too high, which misses, and is no better than guessing one value for all (rev-vdW-DF2 was 50% off, and misses). The worst was four times too high, in a perfect layer that left its fragments no free site, and 3 more layers gave no value. The 10 chances that a precursor reacts at a collision were 4.2 decades off, too high in 8, which misses, and is no better than guessing one value for all (rev-vdW-DF2 was 4.0 decades off, too high in 8, and misses). About half of those references are our estimates from the dose that saturates a face, whereas the calculation is for its best site. The 12 chances that H₂ or CH₄ reacts at a collision with a metal were 1.6 decades off, too high in 12, which passes (rev-vdW-DF2 was 1.0 decades off, too high in 10, and passes). The 43 full layers' densities were 27% off, which misses. On metals the outcome was right for 42 of 43 molecules that react on heating, and 18 of 27 that leave whole, which misses. Another 5 of its slowest cases hadn't ended. No rate was checked for a precursor of Mo, Ru or Hf, on a native oxide, or for any precursor on a layer.", "The layer is one packing in a small periodic cell, on an ideal slab, and a missing molecule repeats in every cell. A real layer has a range of gaps, and boundaries and dirt, and can spread aside to make room. A co-reactant can also change it, as by hydrolysing a silane's remaining ligands. So these numbers don't say whether a real film grows. No barrier in a layer has been checked against a measurement.", "Forty cases on layers were searched again, from another seed and with twice the effort. In r²SCAN+rVV10, 76 bound states moved by 0.06 eV on average (5% of the binding), and three were lower by 0.2 to 0.9 eV. 126 reactions' tops moved by 0.15 eV (13% of their mean distance from the gas's level): 12 were lower by 0.2 to 1.3 eV, and 14 higher by 0.2 to 1.0. So the fastest rate at 250 °C moved over a hundredfold on 17 of 75 faces. Both searches share their potentials and their rules for sites, and can miss the same path.", "Outside the rates, energies are electronic ones, extrapolated to no smearing, with no zero-point, thermal or entropy terms and no spin–orbit coupling. They hold for this slab and coverage, and the slab's size wasn't varied for this case.", "These are calculated steps on ideal slabs, and no forecast of whether or where a film grows, even where the methods agree. A rule that we built on such steps called 22 of 50 published cases of selective deposition rightly (44%), where always saying “no selectivity” gets 25."], "on_the_full_layer": {"the_layer_alone": {"room_above_the_roomiest_site_Å": 3.1, "work_function_eV": 3.4, "dipole_e_Å": 1.35}, "binding": {"value": {"quantity": "adsorption energy of the whole precursor, which is negative where it binds", "eV": {"r²SCAN+rVV10": -3.31, "optB88-vdW": -2.56, "rev-vdW-DF2": -2.38}, "agreement": "The slab's 3 methods with dispersion agree on the sign, and span 0.93 eV, or 28% of r²SCAN+rVV10's value."}, "held_by": "bonding of its Cl to the face's W", "shortest_distances_Å": {"its Cl to the face's W": 2.54}, "height_of_its_Mo_above_the_undisturbed_layer's_highest_heavy_atom_Å": -0.5, "bader_charge_of_the_bound_molecule_e": -1.5}, "reactions": [{"sort": "scission of its Mo–Cl bond", "equation": "MoCl₅ → MoCl₄* + Cl*, where the product has changes beyond this equation (1 more Cl parted from the Mo)"}, {"sort": "the reaction of a pose as DFT relaxed it", "equation": "MoCl₅ → its products* (Mo–Cl parted)", "outcome": "A pose that the learned potential had reached from the gas, with springs keeping the precursor whole, reacted as DFT relaxed it. No barrier before that pose was searched for.", "values": [{"quantity": "reaction energy with all the products on the surface, from the layer and the gas apart", "eV": {"r²SCAN+rVV10": -5.15, "optB88-vdW": -4.55, "rev-vdW-DF2": -4.6}, "agreement": "The slab's 3 methods with dispersion agree on the sign, and span 0.60 eV, or 12% of r²SCAN+rVV10's value."}], "states": [{"state": "the products on the surface", "energy_eV": -5.15, "height_of_its_Mo_above_the_undisturbed_layer's_highest_heavy_atom_Å": -2.3, "bonded_neighbours_Å": {"Mo149": "Cl153 2.36, Cl150 2.42, Cl152 2.53, Cl151 2.55, Cl154 2.78, W74 2.57, W73 2.66, W69 3.04"}, "bader_charges_e": {"Mo149": 1.05}, "moments_muB": {"cell": 0.66, "Mo149": 0.7}, "work_function_eV": 4.08, "dipole_e_Å": 0.8}], "positions_Å": {"the products on the surface": "W68 5.03 2.12 12.62; W69 4.77 4.93 12.70; W70 4.59 7.65 12.64; W72 7.73 0.52 12.87; W73 7.53 3.35 12.66; W74 7.30 6.05 12.56; W77 10.02 4.31 12.65; W78 9.90 7.08 12.68; W79 7.16 8.71 12.64; Mo149 6.98 4.84 14.80; Cl150 7.41 4.95 17.18; Cl151 6.44 2.35 14.69; Cl152 6.62 7.34 14.73; Cl153 4.64 4.92 15.15; Cl154 9.68 5.48 14.77"}}], "not_searched": ["No further reaction was searched, since in the learned potential the precursor reacts freely with the face itself."], "note_on_the_rates": "The bound precursor hardly leaves at these temperatures, so its metal is taken up however slowly it then reacts.", "rates": {"celsius": [250, 400, 550], "gas_pressure_Pa": 10, "log10_collisions_with_a_site_per_second": [4.1, 4.1, 4.0], "the_whole_molecule": {"vibrations": "estimated", "entropy_of_adsorption_J_per_mol_K_at_400_C_and_1_bar": -207, "desorption": {"log10_prefactor_per_second_at_400_C": 18.7, "arrhenius_activation_energy_eV_at_400_C": {"r²SCAN+rVV10": 3.22, "rev-vdW-DF2": 2.3, "optB88-vdW": 2.48}, "log10_rate_constant_per_second": {"r²SCAN+rVV10": [-12.4, -5.5, -1.1], "rev-vdW-DF2": [-3.5, 1.5, 4.6], "optB88-vdW": [-5.3, 0.1, 3.5], "spread": [8.9, 7.0, 5.7]}}, "log10_share_of_sites_taken_if_it_did_not_react": {"r²SCAN+rVV10": [0.0, 0.0, 0.0], "rev-vdW-DF2": [0.0, 0.0, -0.6], "optB88-vdW": [0.0, 0.0, -0.1], "spread": [0.0, 0.0, 0.6]}}, "reactions": [{"equation": "MoCl₅ → MoCl₄* + Cl*, where the product has changes beyond this equation (1 more Cl parted from the Mo)"}, {"equation": "MoCl₅ → its products* (Mo–Cl parted)", "note": "No barrier was found on the path to its product, so its rate is an upper limit.", "vibrations": "estimated", "log10_chance_that_a_colliding_molecule_reacts_before_it_leaves": {"r²SCAN+rVV10": [0.0, 0.0, 0.0], "rev-vdW-DF2": [0.0, 0.0, 0.0], "optB88-vdW": [0.0, 0.0, 0.0], "spread": [0.0, 0.0, 0.0]}, "log10_rate_per_site_per_second_if_it_were_the_only_reaction": {"r²SCAN+rVV10": [4.1, 4.1, 4.0], "rev-vdW-DF2": [4.1, 4.1, 4.0], "optB88-vdW": [4.1, 4.1, 4.0], "spread": [0.0, 0.0, 0.0]}}]}}, "on_the_layer_with_one_molecule_missing": {"the_layer_alone": {"room_above_the_roomiest_site_Å": 4.9, "work_function_eV": 3.95, "dipole_e_Å": 0.89}, "binding": {"notes_on_the_results": {"doubts": ["No sound bound state of the whole precursor was found, but a pose reacted as DFT relaxed it."]}}, "reactions": [{"sort": "scission of its Mo–Cl bond", "equation": "MoCl₅ → MoCl₄* + Cl*, where the product has changes beyond this equation (2 more Cl parted from the Mo)", "outcome": "DFT converged a saddle. On the way in between the inhibitors, the potential found no hump that lay above both its own top of the reaction and a level 1.1 eV under the gas.", "doubts": ["Some of these results are doubtful; see the notes after them."], "values": [{"quantity": "energy of the saddle, from the layer and the gas apart", "eV": {"r²SCAN+rVV10": -6.91, "optB88-vdW": -6.31, "rev-vdW-DF2": -6.36}, "agreement": "The slab's 3 methods with dispersion agree on the sign, and span 0.60 eV, or 9% of r²SCAN+rVV10's value."}, {"quantity": "that top less the same reaction's on the clean face, each from its own reactants apart, in its own cell and at its own best site, which needn't be the same one", "eV": {"r²SCAN+rVV10": -0.15, "optB88-vdW": -0.31, "rev-vdW-DF2": -0.22}, "agreement": "The slab's 3 methods with dispersion agree on the sign, and span 0.16 eV, or 107% of r²SCAN+rVV10's value."}, {"quantity": "reaction energy with all the products on the surface, from the layer and the gas apart", "eV": {"r²SCAN+rVV10": -7.71, "optB88-vdW": -6.98, "rev-vdW-DF2": -7.1}, "agreement": "The slab's 3 methods with dispersion agree on the sign, and span 0.73 eV, or 9% of r²SCAN+rVV10's value."}], "states": [{"state": "the reaction's top", "energy_eV": -6.91, "lengths_Å": {"Mo117–Cl118": 2.8, "Mo117–W77": 2.95, "Cl118–W81": 3.44}, "height_of_its_Mo_above_the_undisturbed_layer's_highest_heavy_atom_Å": -2.3, "bonded_neighbours_Å": {"W77": "Cl118 2.47, 10 W at 2.66 to 3.20, Mo117 2.95", "W81": "O90 2.20, 10 W at 2.61 to 3.20", "Mo117": "Cl119 2.38, Cl121 2.44, Cl122 2.55, Cl120 2.66, Cl118 2.80, W76 2.60, W73 2.76, W77 2.95, W72 3.11", "Cl118": "W77 2.47, W82 2.85, Mo117 2.80"}, "bader_charges_e": {"W77": 0.27, "W81": 0.25, "Mo117": 1.03, "Cl118": -0.62}, "moments_muB": {"cell": 0.42, "W77": 0.01, "W81": 0.01, "Mo117": 0.46, "Cl118": 0.0}, "work_function_eV": 4.54, "dipole_e_Å": 0.42}, {"state": "the products on the surface", "energy_eV": -7.71, "lengths_Å": {"Mo117–Cl118": 3.59, "Mo117–W77": 2.86, "Cl118–W81": 2.75}, "height_of_its_Mo_above_the_undisturbed_layer's_highest_heavy_atom_Å": -2.5, "bonded_neighbours_Å": {"W77": "Cl118 2.61, 10 W at 2.63 to 3.25, Mo117 2.86", "W81": "O90 2.28, 10 W at 2.69 to 3.24, Cl118 2.75", "Mo117": "Cl119 2.32, Cl121 2.42, W73 2.40, W76 2.70, W77 2.86, W72 2.98", "Cl118": "W82 2.45, W77 2.61, W81 2.75"}, "bader_charges_e": {"W77": 0.22, "W81": 0.3, "Mo117": 0.69, "Cl118": -0.63}, "work_function_eV": 4.21, "dipole_e_Å": 0.68}], "positions_Å": {"the reaction's top": "W72 7.69 0.63 12.76; W73 7.50 3.31 12.68; W74 7.37 6.01 12.66; W75 10.37 -1.10 12.68; W76 10.30 1.61 12.65; W77 10.06 4.30 12.64; W81 12.84 2.71 12.64; W82 12.54 5.46 12.68; Mo117 9.11 2.51 14.78; Cl118 11.02 4.55 14.91; Cl119 9.45 2.62 17.14; Cl120 10.66 0.35 14.84; Cl121 7.51 0.72 15.20; Cl122 7.47 4.46 14.93"}, "notes_on_the_results": {"doubts": ["Its saddle wasn't followed down to the reactants and the products.", "Bonds that the equation doesn't show have changed in the products on the surface (Mo117–Cl120 and Mo117–Cl122 parted), and its energy includes that."]}}, {"sort": "the reaction of a pose as DFT relaxed it", "equation": "MoCl₅ → its products* (Mo–Cl parted)", "outcome": "A pose that the learned potential had reached from the gas, with springs keeping the precursor whole, reacted as DFT relaxed it. No barrier before that pose was searched for.", "values": [{"quantity": "reaction energy with all the products on the surface, from the layer and the gas apart", "eV": {"r²SCAN+rVV10": -7.24, "optB88-vdW": -6.57, "rev-vdW-DF2": -6.66}, "agreement": "The slab's 3 methods with dispersion agree on the sign, and span 0.67 eV, or 9% of r²SCAN+rVV10's value."}], "states": [{"state": "the products on the surface", "energy_eV": -7.24, "height_of_its_Mo_above_the_undisturbed_layer's_highest_heavy_atom_Å": -2.4, "bonded_neighbours_Å": {"Mo117": "Cl121 2.35, Cl118 2.43, Cl120 2.60, Cl119 2.67, W71 2.56, W70 2.74, W65 2.92, W75 3.07"}, "bader_charges_e": {"Mo117": 0.92}, "work_function_eV": 4.32, "dipole_e_Å": 0.6}]}], "not_searched": ["No further reaction was searched, since in the learned potential the precursor reacts freely with the face itself."], "rates": {"celsius": [250, 400, 550], "gas_pressure_Pa": 10, "log10_collisions_with_a_site_per_second": [4.1, 4.1, 4.0], "reactions": [{"equation": "MoCl₅ → MoCl₄* + Cl*, where the product has changes beyond this equation (2 more Cl parted from the Mo)", "vibrations": "from the clean face", "log10_reverse_rate_constant_per_second": {"r²SCAN+rVV10": [4.5, 6.2, 7.3], "rev-vdW-DF2": [5.1, 6.7, 7.7], "optB88-vdW": [5.7, 7.2, 8.1], "spread": [1.2, 1.0, 0.8]}, "log10_chance_that_a_colliding_molecule_reacts_before_it_leaves": {"r²SCAN+rVV10": [0.0, 0.0, 0.0], "rev-vdW-DF2": [0.0, 0.0, 0.0], "optB88-vdW": [0.0, 0.0, 0.0], "spread": [0.0, 0.0, 0.0]}, "log10_rate_per_site_per_second_if_it_were_the_only_reaction": {"r²SCAN+rVV10": [4.1, 4.1, 4.0], "rev-vdW-DF2": [4.1, 4.1, 4.0], "optB88-vdW": [4.1, 4.1, 4.0], "spread": [0.0, 0.0, 0.0]}}, {"equation": "MoCl₅ → its products* (Mo–Cl parted)", "note": "No barrier was found on the path to its product, so its rate is an upper limit.", "vibrations": "estimated", "log10_rate_per_site_per_second_if_it_were_the_only_reaction": {"r²SCAN+rVV10": [4.1, 4.1, 4.0], "rev-vdW-DF2": [4.1, 4.1, 4.0], "optB88-vdW": [4.1, 4.1, 4.0], "spread": [0.0, 0.0, 0.0]}}]}}, "run_times": ["annealing of the layer with the learned potential PET-MAD and D3(BJ), 2 runs (116 to 148 atoms): 222 to 323 s each on 16 vCPUs (Intel Xeon).", "search for the precursor's poses on the layer with the learned potential PET-MAD and D3(BJ), 2 runs (122 to 154 atoms): 519 to 572 s each on 16 vCPUs (Intel Xeon).", "search for the precursor's reaction in the layer with the learned potential PET-MAD and D3(BJ), 2 runs (122 to 154 atoms): 1,302 to 4,065 s each on 16 vCPUs (AMD EPYC, Intel Xeon).", "r²SCAN+rVV10 relaxation of a molecule in the DFT code, with the learned potential PET-MAD choosing the steps (6 atoms): 104 s on 8 vCPUs (AMD EPYC).", "r²SCAN+rVV10 single point of a molecule in the DFT code, with a search for lower electronic states (6 atoms): 59 s on 8 vCPUs (AMD EPYC).", "r²SCAN+rVV10 relaxation, with the learned potential PET-MAD choosing the steps, 9 runs (122 to 154 atoms): 383 to 6,032 s each on 32 vCPUs (AMD EPYC, Intel Xeon).", "anneals by molecular dynamics, and relaxations with a learned potential, and not DFT, 3 runs (122 to 154 atoms): 52 to 162 s each on one shared H100.", "r²SCAN+rVV10 relaxation, with the learned potential PET-MAD choosing the steps, 3 runs (116 to 148 atoms): 58 to 1,070 s each on 16 vCPUs (AMD EPYC, Intel Xeon).", "r²SCAN+rVV10 single point, with a search for lower electronic states, 2 runs (116 to 148 atoms): 749 to 816 s each on 16 vCPUs (AMD EPYC).", "r²SCAN+rVV10 single point, with a search for lower electronic states, 7 runs (122 to 154 atoms): 312 to 1,163 s each on 32 vCPUs (AMD EPYC, Intel Xeon).", "r²SCAN+rVV10 held relaxation, with the learned potential PET-MAD choosing the steps (154 atoms): 1,073 s on 32 vCPUs (Intel Xeon).", "rev-vdW-DF2 single point, with a search for lower electronic states, 5 runs (116 to 154 atoms): 385 to 544 s each on 16 vCPUs (AMD EPYC, Intel Xeon).", "optB88-vdW single point, with a search for lower electronic states, 5 runs (116 to 154 atoms): 417 to 1,237 s each on 16 vCPUs (AMD EPYC, Intel Xeon).", "rev-vdW-DF2 single point of a molecule in the DFT code, with a search for lower electronic states (6 atoms): 35 s on 8 vCPUs (AMD EPYC).", "optB88-vdW single point of a molecule in the DFT code, with a search for lower electronic states (6 atoms): 36 s on 8 vCPUs (AMD EPYC).", "rev-vdW-DF2 single point, with a search for lower electronic states, 4 runs (122 to 154 atoms): 265 to 768 s each on 32 vCPUs (AMD EPYC, Intel Xeon).", "optB88-vdW single point, with a search for lower electronic states, 4 runs (122 to 154 atoms): 172 to 393 s each on 32 vCPUs (AMD EPYC, Intel Xeon).", "r²SCAN+rVV10 search for a saddle in the DFT code, with the learned potential PET-MAD choosing the steps, 2 runs (122 atoms): 1,737 to 2,093 s each on 32 vCPUs (AMD EPYC, Intel Xeon)."]}